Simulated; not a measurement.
{"material": "Pm-3m TmIn₃(100) on P6/mmm ScB₂(10-11)", "family": "joints between two conductors", "design": {"substrate": "ScB2", "film": "TmIn3", "fit": 1}, "method": "One abrupt interface between two stoichiometric slabs in vacuum, at 0 K, with the film strained to the substrate. Indices are on the axes of each space group's standard setting. Each crystal was relaxed beforehand in r²SCAN+rVV10 in VASP. The learned potential PET-MAD ranked its faces and endings, and with D3 chose the arrangement, and but for magnetic metals and some other magnets set the film's thinning and inner displacements and each slab's far face, which DFT holds as they are. r²SCAN+rVV10 in our DFT code (PAW, 480 eV, dipole correction) relaxed up to 6 Å on each side of the interface, and the same atoms of each slab alone, for up to three pairs of endings. The values are those of the pair with the highest work of separation less the cost of its two cuts, which is the potential's less what the bare slabs gain in DFT.", "check_against_measurements": {"summary": "The works were compared with published values for 30 pairs. The 6 pairs of solid elements, whose values rest on estimated surface energies, were 0.27 J/m² off (root mean square), but the 24 of a metal on a carbide, nitride or boride, mostly measured as liquid drops and then raised by 28% (the median by which the solid metals' calculated surface energies exceed their liquids' measured surface tensions), were 1.3 J/m² too high on average, and their differences hardly beat predicting none (1.15 against 1.26 J/m²). The work functions of 41 faces, nearly all of elements, were 0.31 eV off, and 0.11 eV too low on average. Works between other compounds, and the distance, are unchecked. About a fifth of the library was added after this comparison: most of its magnets, ordered alloys and semimetals, every crystal of over 24 atoms, and those with Pr, Nd or a noble gas.", "properties": {"work of separation": {"bar": "missed, with an error in a change of 1.18 J/m², against a bar of 0.45 and 1.44 for predicting no change", "least_change_taken_as_resolved": "1.45 J/m²"}, "contact potential": {"bar": "missed, with an error in a change of 0.41 eV, against a bar of 0.30 and 0.82 for predicting no change", "least_change_taken_as_resolved": "0.45 eV"}}}, "known_limit": "Where our DFT code holds a lanthanide's 4f shell in the core, it uses pslibrary's PAW files with an added f projector. That projector was set by agreement with VASP, so a repeat in VASP isn't wholly independent.", "warnings": ["The 4f electrons of Tm are held in the core, as for a trivalent atom, by pslibrary's PAW files with an added f projector that was set by agreement with VASP.", "Nothing tests how far the two crystals would react in time, or whether this interface could be grown. Other faces, endings or oxygen contents can give very different values."], "substrate": {"formula": "ScB2", "space_group": "P6/mmm", "lattice_lengths_A": [3.143, 3.143, 3.53], "face": "(10-11)", "cells_in_the_ending": 1, "outer_planes_before_relaxing": "B, Sc at 0.4 Å, B at 0.7 Å, B at 2.2 Å", "on_the_relaxed_bare_face": "each element's outermost atom lies at a depth of 0.0 Å for B and 0.1 Å for Sc", "bare_work_function_eV": 3.83}, "film": {"formula": "TmIn3", "space_group": "Pm-3m", "lattice_lengths_A": [4.554, 4.554, 4.554], "face": "(100)", "cells_in_the_ending": 1, "outer_planes_before_relaxing": "TmIn, In₂ at 2.3 Å", "on_the_relaxed_bare_face": "each element's outermost atom lies at a depth of 0.0 Å for In and 0.2 Å for Tm", "note": "The lattice lengths are the unstrained crystal's, and the bare levels the strained film's.", "bare_work_function_eV": 3.66}, "fit": "2 cells of TmIn₃(100) on 3 of ScB₂(10-11), with [01-1] along [1-10-1], in 42.0 Å² and 78 atoms; the film is strained by +3.5% and −2.1% in the plane and −0.4% along its normal", "values": {"work_of_separation_J_per_m2": 2.32, "shortest_distance_across_A": 2.53, "contact_potential_eV": -0.17}, "standard_errors": {}, "definitions": {"work_of_separation_J_per_m2": "The energy to part the interface into two relaxed slabs, with the film still strained.", "shortest_distance_across_A": "The shortest distance between an atom of the substrate and one of the film.", "contact_potential_eV": "The film's work function less the substrate's, on the bare faces that join."}, "search": ["the learned potential PET-MAD, with D3's dispersion, relaxed 32 placings of 2 pairs of endings, and has a work of separation of 2.56 J/m² for this one", "ScB₂ ends, before relaxing and in one cell of its face, in B, Sc at 0.4 Å, B at 0.7 Å, B at 2.2 Å", "TmIn₃ ends, before relaxing and in one cell of its face, in TmIn, In₂ at 2.3 Å", "the potential has no spin, and was given Y in place of Tm"], "other_endings": ["in the same DFT with TmIn₃ ending in In₂, TmIn at 2.3 Å, which ranks 0.33 J/m² behind: contact potential +0.48 eV and work of separation 1.98 J/m², with a bare work function of 4.31 eV for TmIn₃ and In–B nearest across (its joined cell's furthest atom, of In, moved 0.48 Å)"], "bonding": "shortest distance across 2.53 Å (Tm–B, the film's atom first); contacts within 1.17 times their covalent radii and 0.7 Å of both atoms' shortest: Tm–B 14.3 per nm² at 2.53–3.07 Å, In–Sc 7.1 per nm² at 2.86–3.03 Å", "structure": {"cell_A": [[-4.715, -4.457, 0.0], [4.715, -4.457, 0.0], [0.0, 0.0, 38.4]], "symbols": "B Sc B B Sc B B Sc B B Sc B B Sc B B Sc B B Sc B B Sc B B Sc B B Sc B B Sc B B Sc B B Sc B B Sc B B Sc B B Sc B B Sc B B Sc B In In Tm In In In Tm In In In Tm In In In Tm In In In Tm In In In Tm In", "substrate_atoms": 54, "positions_from_the_learned_potential_A": [[-1.57, -1.92, 6.64], [0.0, -3.83, 6.74], [0.0, -1.36, 7.1], [0.0, -0.19, 8.57], [-1.57, -2.16, 8.99], [-0.0, -4.12, 9.28], [0.0, -3.03, 10.74], [-0.0, -0.52, 11.09], [-1.57, -2.48, 11.45], [3.14, -5.83, 12.88], [0.0, -3.33, 13.24], [0.0, -0.83, 13.59], [-1.57, -4.19, 15.02], [-1.57, -1.69, 15.36], [0.0, -3.66, 15.74], [-0.0, -2.54, 17.26], [-1.57, -4.47, 17.5], [-1.56, -1.93, 17.71], [1.57, -1.92, 6.64], [3.14, -3.83, 6.74], [-1.57, -5.81, 7.1], [-1.57, -4.64, 8.57], [1.57, -2.16, 8.99], [3.14, -4.12, 9.28], [3.14, -3.03, 10.74], [-1.57, -4.97, 11.09], [1.57, -2.48, 11.45], [-3.14, -5.83, 12.88], [3.14, -3.33, 13.24], [-1.57, -5.28, 13.59], [1.57, -4.19, 15.04], [1.57, -1.69, 15.38], [3.13, -3.66, 15.74], [-1.57, -6.99, 17.26], [1.57, -4.5, 17.57], [1.57, -1.98, 17.83], [0.0, -6.38, 6.64], [-3.14, -3.83, 6.74], [1.58, -5.81, 7.1], [1.57, -4.64, 8.57], [0.0, -6.62, 8.99], [-3.14, -4.12, 9.28], [-3.14, -3.03, 10.74], [1.57, -4.97, 11.09], [0.0, -6.94, 11.45], [-0.0, -5.83, 12.88], [-3.14, -3.33, 13.23], [1.57, -5.28, 13.59], [-0.0, -8.65, 15.02], [-0.01, -6.15, 15.35], [-3.15, -3.68, 15.73], [1.57, -6.97, 17.23], [-0.01, -0.02, 17.5], [-0.01, -6.39, 17.71], [1.59, -2.49, 31.73], [-0.77, -4.72, 31.76], [-0.77, -6.95, 29.28], [-3.13, -4.72, 29.4], [1.59, -2.49, 27.01], [-0.77, -4.72, 27.01], [-0.77, -6.95, 24.72], [-3.13, -4.72, 24.74], [1.58, -2.42, 22.39], [-0.83, -4.71, 22.4], [-0.93, -6.93, 19.96], [-3.14, -4.64, 20.08], [1.59, -6.95, 31.73], [3.95, -4.72, 31.76], [-0.77, -2.49, 29.28], [1.59, -4.72, 29.4], [1.59, -6.95, 27.01], [3.94, -4.72, 27.01], [-0.77, -2.49, 24.72], [1.59, -4.72, 24.67], [1.58, -7.01, 22.42], [3.99, -4.71, 22.39], [-0.62, -2.48, 19.96], [1.59, -4.83, 20.44]], "relaxed_positions_A": [[-1.57, -1.92, 6.64], [0.0, -3.83, 6.74], [0.0, -1.36, 7.1], [0.0, -0.19, 8.57], [-1.57, -2.16, 8.99], [-0.0, -4.12, 9.28], [0.0, -3.03, 10.74], [-0.0, -0.52, 11.09], [-1.57, -2.48, 11.45], [3.14, -5.83, 12.88], [-0.0, -3.32, 13.26], [0.0, -0.83, 13.6], [-1.57, -4.18, 15.04], [-1.56, -1.67, 15.36], [0.01, -3.65, 15.76], [0.0, -2.52, 17.26], [-1.56, -4.48, 17.53], [-1.59, -1.98, 17.72], [1.57, -1.92, 6.64], [3.14, -3.83, 6.74], [-1.57, -5.81, 7.1], [-1.57, -4.64, 8.57], [1.57, -2.16, 8.99], [3.14, -4.12, 9.28], [3.14, -3.03, 10.74], [-1.57, -4.97, 11.09], [1.57, -2.48, 11.45], [-3.14, -5.83, 12.88], [3.14, -3.32, 13.26], [-1.57, -5.28, 13.6], [1.57, -4.18, 15.05], [1.57, -1.67, 15.41], [3.14, -3.65, 15.76], [-1.57, -6.98, 17.25], [1.57, -4.5, 17.56], [1.57, -2.0, 17.86], [0.0, -6.38, 6.64], [-3.14, -3.83, 6.74], [1.58, -5.81, 7.1], [1.57, -4.64, 8.57], [0.0, -6.62, 8.99], [-3.14, -4.12, 9.28], [-3.14, -3.03, 10.74], [1.57, -4.97, 11.09], [0.0, -6.94, 11.45], [0.0, -5.83, 12.88], [-3.14, -3.33, 13.25], [1.57, -5.28, 13.6], [-0.0, -8.64, 15.04], [-0.01, -6.13, 15.36], [-3.14, -3.64, 15.75], [1.57, -6.97, 17.15], [-0.02, -0.02, 17.53], [0.02, -6.44, 17.72], [1.59, -2.47, 31.64], [-0.76, -4.7, 31.66], [-0.77, -6.93, 29.18], [-3.13, -4.7, 29.3], [1.59, -2.47, 26.92], [-0.77, -4.7, 26.92], [-0.78, -6.92, 24.66], [-3.13, -4.7, 24.7], [1.59, -2.37, 22.39], [-0.81, -4.67, 22.38], [-0.99, -6.89, 20.0], [-3.13, -4.56, 20.1], [1.59, -6.93, 31.64], [3.95, -4.7, 31.66], [-0.77, -2.47, 29.18], [1.59, -4.7, 29.3], [1.59, -6.93, 26.92], [3.94, -4.7, 26.92], [-0.76, -2.46, 24.66], [1.59, -4.7, 24.61], [1.59, -6.97, 22.39], [3.99, -4.67, 22.38], [-0.56, -2.45, 20.0], [1.59, -4.84, 20.39]], "largest_force_eV_per_A": 0.049}, "run_times": ["structure search with the learned potential PET-MAD and D3 (78 atoms): 151 s on 16 vCPUs (Intel Xeon).", "r²SCAN+rVV10 relaxation of a slab in our DFT code, 5 runs (24 to 78 atoms): 98 to 456 s each on 16 vCPUs (Intel Xeon).", "r²SCAN+rVV10 single point of a slab in our DFT code, 5 runs (24 to 78 atoms): 54 to 248 s each on 16 vCPUs (Intel Xeon)."]}